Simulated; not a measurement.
{"formula": "GdCu3Mn4O12", "space_group": "Im-3", "property": "band gap", "method": {"name": "HSE06, without phonons or spin–orbit coupling", "program": "dft", "known_error": "In our tests HSE06 and r²SCAN disagreed on which magnets are half-metals, as on Co₂MnSi and Co₂FeSi, and we have no test of one spin's gap against measurement."}, "notes": ["HSE06 exaggerates a metal's splitting of the spins, and can make a half-metal of one that really has no such gap, or no moments.", "The calculation keeps the crystal's symmetry, so it could miss a gap that needs orbitals or charges to order, or atoms to pair.", "The remaining notes are on the crystal's structure and ground state.", "r²SCAN binds monovalent Cu in oxides too weakly against divalent Cu and the metal, by about 0.1 eV for each Cu atom in our test against measurement. So it makes Cu₂O unstable against CuO and Cu, though the real one is stable.", "r²SCAN+U can choose the wrong magnetic order, or give one to a crystal that really has none."], "caution": "The crystal's structure or ground state is in some doubt; see the notes after the results.", "structure": {"cell": {"a": 7.271}, "sites": [["Gd", "2a", 0, 0, 0], ["Cu", "6b", 0, 0.5, 0.5], ["Mn", "8c", 0.25, 0.25, 0.25], ["O", "24g", 0, 0.1781, 0.2991]], "relaxed_in": "r²SCAN+U (U = 1.7 eV on Mn)", "starting_structure": "a calculated one from the Materials Project"}, "values": {"band_gap_eV": 0.0, "gap_of_one_spin_eV": 3.37, "sizes_of_the_largest_moments_within_atomic_spheres_μB": {"Gd": 6.93, "Mn": 2.91, "Cu": 0.72}}, "ground_state": {"method": "r²SCAN+U", "program": "dft", "energy_above_hull_meV_per_atom": 6, "band_gap_eV": 0.0, "magnetic_order": "ferrimagnetic", "kind_of_order_is_decided_in_this_method": false}, "notes_on_the_results": {"notes": ["It is a half-metal in HSE06: the minority spin has a gap of 3.37 eV, with the Fermi level about 1.7 eV above the gap's lower edge.", "In r²SCAN+U it is a half-metal too.", "The remaining notes are on the crystal's structure and ground state.", "The magnetic order is undecided, since the lowest states are too close to rank with confidence.", "The crystal comes out as a metal with its U, which suits insulators: a U favours moments, and an order of charges or orbitals that would open a gap can be missed."]}, "run_times": {"this_property": ["HSE06 single point with band energies, 2 runs (20 atoms, 5×5×5 k-mesh, bands at 5 k-points, spin-polarised): 81 to 98 s each on 16 vCPUs (AMD EPYC).", "PBEsol+U single point, 6 runs (20 atoms, 3×3×3 k-mesh, spin-polarised): 6 to 13 s each on 4 vCPUs (AMD EPYC), summing to 64 s.", "PBEsol+U search for the lowest filling of the orbitals (20 atoms, 3×3×3 k-mesh, spin-polarised, light settings): 9 s on 4 vCPUs (AMD EPYC).", "Together these used 53 vCPU-minutes."]}}